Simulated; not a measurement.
{"formula": "CsPbVI6", "space_group": "P1", "property": "relaxed structure and formation energy", "method": {"name": "r²SCAN+U+rVV10 (U = 1 eV on V)", "program": "dft", "known_error": "On oxides and halides with a U in our tests, it missed measured formation enthalpies by 0.03 eV per atom and volumes by 2% on average. Its competing phases and elements may have used any of our builds. Put on one zero, their energies agreed within 0.13 meV per atom in nine of ten, but about one magnetic run in fifty ended in another state."}, "notes": ["A learned potential took the relaxation's first steps, and DFT finished it. No distortion of lower symmetry was looked for, except any that an order of spins or orbitals brings, so the crystal may be unstable against one.", "The values with spin–orbit coupling rest on a further run, with no atom moved and the spins started along c. All the others leave it out. In our tests on four compounds of Pb, formation energies lay 0.12 eV per atom below measured enthalpies on average without the coupling, and 0.03 below with it.", "The hull is built from a list of measured and predicted phases of these elements, in the same method. Most of those were relaxed by a learned potential and then loosely by DFT, which in a few left the potential's cell as it was.", "The energies of the metals with a U, and of O₂, F₂ and Cl₂, each have a shift that is fitted to measured formation enthalpies.", "A label such as I1 counts that element's sites, in the structure's order.", "The formation energy is relative to bcc Cs, fcc Pb, V's fitted energy and solid I₂.", "Our list of phases has no other structure of this formula, so none was compared.", "In our tests on five chlorides and bromides, the gap in r²SCAN with a U was up to 1.5 eV too narrow.", "With spin–orbit coupling a gap in r²SCAN+U+rVV10 is usually too narrow, so it needn't be nearer the real one than the gap without.", "r²SCAN+U+rVV10 can choose the wrong magnetic order, or give one to a crystal that really has none.", "With a U, an order of the d orbitals can distort a crystal far more than it really does."], "caution": "Some of these results are doubtful; see the notes after them.", "values": {"formation_energy_eV_per_atom": -0.869, "energy_above_hull_meV_per_atom": 56, "band_gap_eV": 0.92, "gap_is_direct": false, "least_direct_gap_eV": 0.96, "density_g_per_cm3": 5.28, "volume_Å3_per_atom": 40.28, "magnetic_order": "ferromagnetic", "kind_of_order_is_decided_in_this_method": false, "net_moment_μB_per_formula_unit": 2.0, "formation_energy_with_spin_orbit_eV_per_atom": -0.832, "band_gap_with_spin_orbit_eV": 0.68, "dimensions_of_bonding": 3, "is_polar": true, "nearest_neighbours_Å": {"V–I": 2.75, "Pb–I": 3.15, "Cs–I": 3.66}, "neighbours": {"Cs": "12 I (3 at 3.66 and 9 at 4.11 to 4.21 Å) [distorted CsI₁₂ anticuboctahedron]", "Pb": "6 I at 3.15 to 3.46 Å", "V": "6 I at 2.75 to 2.82 Å [VI₆ octahedron, angles 84 to 96°]", "I1, I2 and I3": "1 V at 2.75 to 2.79 Å, 1 Pb at 3.42 to 3.46 Å (V–I–Pb 93 to 94°) and 2 Cs at 4.11 to 4.21 Å", "I4, I5 and I6": "1 V at 2.81 to 2.82 Å, 1 Pb at 3.15 Å (V–I–Pb 99°) and 2 Cs (1 at 3.66 and 1 at 4.18 to 4.20 Å)"}, "lowest_mixture_of_other_formulas": [{"formula": "CsPbI3", "space_group": "Pnma", "share_of_atoms": 0.37, "formation_energy_eV_per_atom": -1.196, "structure_is_from": "the Materials Project"}, {"formula": "VI2", "space_group": "P-3m1", "share_of_atoms": 0.333, "formation_energy_eV_per_atom": -0.774, "structure_is_from": "the Materials Project"}, {"formula": "CsI4", "space_group": "P2_1/c", "share_of_atoms": 0.185, "formation_energy_eV_per_atom": -0.77, "structure_is_from": "the Materials Project"}, {"formula": "PbI2", "space_group": "P6_3mc", "share_of_atoms": 0.111, "formation_energy_eV_per_atom": -0.732, "structure_is_from": "the Materials Project"}], "energy_above_that_mixture_meV_per_atom": 56}, "structure": {"cell": {"a": 6.795, "b": 7.837, "c": 7.853, "alpha": 60.11, "beta": 89.5, "gamma": 89.88}, "sites": [["Cs", "1a", 0, 0, 0], ["Pb", "1a", 0.6681, 0.3322, 0.3329], ["V", "1a", 0.7278, 0.6636, 0.6663], ["I", "1a", 0.5052, 0.3389, 0.9139], ["I", "1a", 0.5049, 0.9169, 0.743], ["I", "1a", 0.5061, 0.7459, 0.3382], ["I", "1a", 0.9801, 0.4672, 0.536], ["I", "1a", 0.9804, 0.5382, 0.9906], ["I", "1a", 0.9807, 0.9916, 0.47]], "relaxed_in": "r²SCAN+U+rVV10 (U = 1 eV on V)", "before_relaxation": {"source": "a calculated one from the Alexandria database", "space_group": "P312", "cell": {"a": 7.924, "c": 8.424}, "sites": [["Cs", "1a", 0, 0, 0], ["Pb", "1d", "1/3", "2/3", 0.5], ["V", "1f", "2/3", "1/3", 0.5], ["I", "6l", 0.3888, 0.0418, 0.6952]]}}, "notes_on_the_results": {"notes": ["Another state ties with parallel spins, which are shown by convention.", "The lowest orders that were compared lie within 1 meV per magnetic atom of each other, so in this method the crystal would order only below about 10 K, if at all, unless other pairs of spins couple more strongly.", "The crystal's relaxation moved far from the starting structure.", "The crystal's relaxation began in space group P312 with 9 atoms in the primitive cell, and didn't keep that symmetry.", "Through its 6 I, Pb shares edges with 3 V. Through its 6 I, V shares edges with 3 Pb. That count leaves out Cs.", "The magnetic order is undecided, since the lowest states are too close to rank with confidence.", "Occupations of the d shells' natural orbitals, out of 1 for each spin, with U = 1 eV on V: V, majority 0.99 × 2, 0.37, 0.35, 0.17 and minority 0.24 × 2, 0.08, 0.05 × 2.", "The electrons with a U may settle in several states, and this is the lowest that a search found in this cell. The orbitals with a U have less symmetry than the starting structure, and the atoms were free to follow.", "The band gap is indirect, from a point near k = (0.04, −0.19, 0.03) to the zone-boundary point k = (0.5, 0, 0). Both edges of the gap belong to the majority spin. The least direct gap within one spin lies at a point near k = (0.04, −0.15, 0.04). Here k is in the reciprocal axes of the conventional cell.", "Spin–orbit coupling changes the gap by at most a third, and on average narrows the direct gaps by under a third of the least one, so the bands are taken not to be inverted by it."]}, "run_times": {"relaxation_and_ground_state": ["The learned potential PET-OMat, first guess at the structure, which DFT may not use (9 atoms): 7 s on 4 vCPUs (Intel Xeon).", "r²SCAN+U+rVV10 single point, 7 runs (9 atoms, spin-polarised): from 26 s (3×3×3 k-mesh, light settings) to 3.5 min (81 k-points, light settings) on 4 vCPUs (Intel Xeon), summing to 7.5 min.", "r²SCAN+U+rVV10 single point, 17 runs: from 9 s (9 atoms, 64 k-points, spin-polarised, light settings) to 1.9 min (18 atoms, 48 k-points, spin-polarised, light settings) on 16 vCPUs, summing to 12 min.", "r²SCAN+U+rVV10 search for the lowest filling of the orbitals, 3 runs (9 atoms, spin-polarised, light settings): from 46 s (8 k-points) to 5.6 min (2×2×2 k-mesh) on 4 vCPUs (Intel Xeon), summing to 12 min.", "r²SCAN+U+rVV10 relaxation, 7 runs (spin-polarised): from 33 s (9 atoms, 120 k-points, 2 steps) to 4.8 min (9 atoms, 45 k-points, 28 steps) on 16 vCPUs, summing to 12 min.", "r²SCAN+U+rVV10 single point with band energies, 5 runs (9 atoms, spin-polarised): from 34 s (36 k-points, bands at 21 k-points) to 1.8 min (150 k-points, bands at 30 k-points) on 16 vCPUs, summing to 5.8 min.", "r²SCAN+U+rVV10+SOC single point with band energies, 2 runs (9 atoms, 36 k-points): 35 s (bands at 21 k-points) and 44 s (with a search for the band edges over many further k-points) on 16 vCPUs (AMD EPYC).", "Together these used 9.5 vCPU-hours."]}}